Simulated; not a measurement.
{"formula": "Sr2Au5Sb3", "space_group": "Ibam", "property": "Bader charges", "method": {"name": "r²SCAN+rVV10, with Bader's analysis of the density", "program": "our DFT code", "known_error": "In our tests on over 100 crystals, our DFT code's and VASP's mean charges of an element differed by 0.01 e in the median, and by about 0.3 e at most, in perchlorates, where our DFT code's match a calculation with all the electrons."}, "notes": ["Sites are numbered by element in the order of the structure's list, and are given only where an element's atoms differ by 0.05 e or more.", "A Bader charge is not an oxidation state: in a salt it's usually smaller, and in an alloy it also counts how the atoms share the space.", "Our own script averages the atoms' charges, and gives any maximum of the density on a bond between two like atoms of a non-metal or metalloid to those atoms.", "Electrons between the atoms, as in an electride, count as an atom's unless the density has a maximum there.", "The values leave out spin–orbit coupling."], "structure": {"cell": {"a": 11.511, "b": 12.907, "c": 6.547}, "sites": [["Sr", "8j", 0.2355, 0.1286, 0], ["Au", "4a", 0, 0, 0.25], ["Au", "8g", 0, 0.2675, 0.25], ["Au", "8j", 0.1503, 0.3848, 0], ["Sb", "4b", 0.5, 0, 0.25], ["Sb", "8j", 0.1229, 0.8659, 0]], "relaxed_in": "r²SCAN+rVV10", "starting_structure": "a calculated one from the Alexandria database"}, "values": {"mean_charges_e": {"Sr": 1.47, "Au": -0.67, "Sb": 0.13}, "charges_of_unlike_sites_e": {"Au1": -0.67, "Au2": -0.53, "Au3": -0.8, "Sb1": 0.24, "Sb2": 0.07}, "mean_basin_volumes_Å3": {"Sr": 19.8, "Au": 25.6, "Sb": 25.1}}, "ground_state": {"method": "r²SCAN+rVV10", "program": "our DFT code", "energy_above_hull_meV_per_atom": 62, "magnetic_order": "none"}, "run_times": {"this_property": ["Our DFT code, r²SCAN+rVV10 single point with Bader charges (20 atoms, 256 k-points): 48 s on 16 vCPUs (Intel Xeon)."]}}